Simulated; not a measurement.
{"formula": "KBa2Ta3O10", "space_group": "P4/mmm", "property": "electric field gradients and quadrupole couplings", "method": {"name": "r²SCAN", "program": "dft", "known_error": "In our tests on 74 crystals, 83 quadrupole couplings of various elements lay typically 10% from the measured ones, and within 25% four times in five, though small ones can be far off."}, "notes": ["The gradients are for atoms at rest. Vzz is the tensor's principal value of largest size. A coupling is the size of eQVzz/h, for the isotope's tabulated quadrupole moment Q (Stone, IAEA, INDC(NDS)-0833, 2021). A site's number counts its element's sites in the structure's order.", "Spin–orbit coupling is left out, which can move the gradients at and beside Ta. In our tests it moved some heavy elements' by next to nothing, and Bi's in Bi₂Se₃ by over half.", "The remaining notes are on the crystal's structure and ground state.", "The gap in r²SCAN is typically 20 to 30% too narrow, by our tests."], "caution": "Some of these results are doubtful; see the notes after them.", "structure": {"cell": {"a": 3.945, "c": 15.696}, "sites": [["K", "1a", 0, 0, 0], ["Ba", "2g", 0, 0, 0.3539], ["Ta", "1d", 0.5, 0.5, 0.5], ["Ta", "2h", 0.5, 0.5, 0.2043], ["O", "2e", 0, 0.5, 0.5], ["O", "2h", 0.5, 0.5, 0.092], ["O", "2h", 0.5, 0.5, 0.3742], ["O", "4i", 0, 0.5, 0.2303]], "relaxed_in": "r²SCAN", "starting_structure": "a calculated one, made by putting other elements into a structure from the Materials Project or the Crystallography Open Database and relaxing it with the learned potential PET-OMat"}, "values": {"sites": {"K": {"Vzz_1e21_V_per_m2": 0.88, "asymmetry": 0.0, "Vzz_axis": "along c", "isotope": "39K", "quadrupole_coupling_size_MHz": 1.29, "highest_NQR_line_MHz": 0.644}, "Ba": {"Vzz_1e21_V_per_m2": 3.27, "asymmetry": 0.0, "isotope": "137Ba", "quadrupole_coupling_size_MHz": 18.7, "highest_NQR_line_MHz": 9.33}, "Ta1": {"Vzz_1e21_V_per_m2": -12.1, "asymmetry": 0.0, "isotope": "181Ta", "quadrupole_coupling_size_MHz": 927, "highest_NQR_line_MHz": 199}, "Ta2": {"Vzz_1e21_V_per_m2": 17.2, "asymmetry": 0.0, "isotope": "181Ta", "quadrupole_coupling_size_MHz": 1319, "highest_NQR_line_MHz": 283}, "O1": {"Vzz_1e21_V_per_m2": -1.42, "asymmetry": 0.87, "isotope": "17O", "quadrupole_coupling_size_MHz": 0.88, "highest_NQR_line_MHz": 0.238}, "O2": {"Vzz_1e21_V_per_m2": -2.86, "asymmetry": 0.0, "isotope": "17O", "quadrupole_coupling_size_MHz": 1.77, "highest_NQR_line_MHz": 0.531}, "O3": {"Vzz_1e21_V_per_m2": 0.83, "asymmetry": 0.0, "isotope": "17O", "quadrupole_coupling_size_MHz": 0.516, "highest_NQR_line_MHz": 0.155}, "O4": {"Vzz_1e21_V_per_m2": 3.93, "asymmetry": 0.14, "isotope": "17O", "quadrupole_coupling_size_MHz": 2.43, "highest_NQR_line_MHz": 0.727}}}, "ground_state": {"method": "r²SCAN", "program": "dft", "energy_above_hull_meV_per_atom": 37, "magnetic_order": "none"}, "notes_on_the_results": {"notes": ["Where the asymmetry is near 1, Vzz's sign and axis say little."]}, "run_times": {"this_property": ["r²SCAN single point with electric field gradients (16 atoms, 196 k-points): 26 s on 4 vCPUs (Intel Xeon)."]}}